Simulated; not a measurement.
{"formula": "Ca2FeRhO6", "space_group": "P2_1/c", "property": "magnetic ground state among collinear orders", "method": {"name": "r²SCAN+U (U = 2.5 eV on Fe)", "program": "dft", "known_error": "On oxides and halides with a U in our tests, it told rightly whether a magnet has a net moment or is an antiferromagnet in 158 of 184, missed measured ordered moments by 0.3 μB on average, and gave an order to 10 of 11 that really have none. Its competing phases and elements may have used any of our builds. Put on one zero, their energies agreed within 0.13 meV per atom in nine of ten, but about one magnetic run in fifty ended in another state."}, "notes": ["The moments are spins alone, and a site's is that within a sphere whose radius is about 0.4 of its atom's shortest bond. That holds only a third to three quarters of a 4d or 5d ion's spin.", "A label such as O1 counts that element's sites, in the structure's order."], "caution": "Some of these results are doubtful; see the notes after them.", "values": {"magnetic_order": "antiferromagnetic", "kind_of_order_is_decided_in_this_method": true, "net_moment_μB_per_formula_unit": 0.0, "site_moments_μB": {"Fe": [3.86, -3.86], "Rh": [0.84, -0.84], "O1": [0.15, -0.15, 0.03, -0.03], "O2": [0.15, -0.15, 0.0], "O3": [0.26, -0.26, 0.12, -0.12]}, "list_of_orders": [{"order": "parallel spins", "energy_meV_per_magnetic_atom": 0}, {"order": "spins opposed in half of the Fe–Rh pairs at 3.82 Å, none at 3.84 Å and none of the Fe–Fe pairs at 5.36 Å", "energy_meV_per_magnetic_atom": 6.7}, {"order": "spins opposed in none of the Fe–Rh pairs at 3.82 Å, half at 3.84 Å and all of the Fe–Fe pairs at 5.36 Å", "energy_meV_per_magnetic_atom": 6.7}, {"order": "the ground state's order (spins opposed in half of the Fe–Rh pairs at 3.82 Å, half at 3.84 Å and all of the Fe–Fe pairs at 5.36 Å)", "energy_meV_per_magnetic_atom": 7.4}, {"order": "Fe opposed to Rh (spins opposed in all of the Fe–Rh pairs at 3.82 Å, all at 3.84 Å and none of the Fe–Fe pairs at 5.36 Å)", "energy_meV_per_magnetic_atom": 34}]}, "structure": {"cell": {"a": 5.355, "b": 5.476, "c": 9.363, "beta": 125.03}, "sites": [["Ca", "4e", 0.2592, 0.0536, 0.7483], ["Fe", "2a", 0, 0, 0], ["Rh", "2d", 0.5, 0, 0.5], ["O", "4e", 0.164, 0.023, 0.2496], ["O", "4e", 0.2463, 0.7032, 0.0455], ["O", "4e", 0.3504, 0.2096, 0.0438]], "relaxed_in": "r²SCAN+U (U = 2.5 eV on Fe)", "starting_structure": "a calculated one from the Alexandria database"}, "ground_state": {"method": "r²SCAN+U", "program": "dft", "energy_above_hull_meV_per_atom": 7}, "notes_on_the_results": {"notes": ["By their coarse meshes of k-points, the list's energies can be several meV off.", "Learned potentials relaxed some other structures of this formula and put them higher, and DFT didn't calculate them, so one may still be lower.", "Spins are opposed in half of the Fe–Rh pairs at 3.83 Å and in all of the Fe–Fe pairs at 5.36 Å. The pairs that O bridges at over 140° are Fe–O–Rh at 3.83 Å (150 to 152°), half opposed.", "This is the lowest state found from 19 collinear starts. The list's distances and energies, per Fe or Rh atom, are from rougher runs with fewer k-points, on the structure relaxed from parallel spins. With the two compared states relaxed and with the full k-points, this state lies 4.4 meV per Fe or Rh atom below parallel spins. The list leaves out further states, from +7.0 up.", "In its magnetic order, a distortion shifts atoms by up to 0.03 Å, which is averaged out in the structure that is given. Before that averaging, Fe has 6 O at 1.97 to 2.05 Å.", "The electrons with a U may settle in several states, and this is the lowest that a search found in this cell.", "The crystal comes out as a metal with its U, which suits insulators: a U favours moments, and an order of charges or orbitals that would open a gap can be missed.", "The ground state leaves out spin–orbit coupling, which is strong on Rh, and can change or remove the moments, and with them the order and any gap."]}}